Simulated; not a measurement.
{"formula": "AgMnPtO6", "space_group": "C2/c", "property": "band gap", "method": {"name": "HSE06, without phonons or spin–orbit coupling", "program": "dft", "known_error": "In our tests HSE06 left no gap in two magnets that are measured to have one of about 1 eV or more."}, "notes": ["The calculation keeps the crystal's symmetry, so it could miss a gap that needs orbitals or charges to order, or atoms to pair.", "Spin–orbit coupling, which is left out, can open a gap in a partly filled 4d or 5d shell.", "The remaining notes are on the crystal's structure and ground state.", "Without a U, r²SCAN can turn an insulating oxide or halide with moments into a metal.", "r²SCAN can give a metal moments that are too large, or that the real one lacks, and can choose the wrong order."], "caution": "The crystal's structure or ground state is in some doubt; see the notes after the results.", "structure": {"cell": {"a": 5.141, "b": 8.581, "c": 9.105, "beta": 95.93}, "sites": [["Ag", "4a", 0, 0, 0], ["Mn", "4e", 0, 0.336, 0.25], ["Pt", "4e", 0, 0.668, 0.25], ["O", "8f", 0.1135, 0.4941, 0.137], ["O", "8f", 0.1596, 0.1848, 0.1333], ["O", "8f", 0.1768, 0.179, 0.6322]], "relaxed_in": "r²SCAN", "starting_structure": "a calculated one from the Alexandria database"}, "values": {"band_gap_eV": 0.0}, "ground_state": {"method": "r²SCAN", "program": "dft", "energy_above_hull_meV_per_atom": 125, "band_gap_eV": 0.0, "band_gap_with_spin_orbit_eV": 0.0, "magnetic_order": "antiferromagnetic"}, "notes_on_the_results": {"notes": ["The remaining notes are on the crystal's structure and ground state.", "The crystal's relaxation began in space group P-31c with 18 atoms in the primitive cell, and didn't keep that symmetry.", "Against the structure on which the magnetic orders were first compared, the lowest one's relaxation strains the crystal by up to 6.4% and shifts atoms by up to 0.10 Å."]}, "run_times": {"this_property": ["HSE06 single point with band energies (36 atoms, 54 k-points, bands at 16 k-points, spin-polarised): 3.5 min on 32 vCPUs (Intel Xeon).", "PBEsol+U single point, 6 runs (36 atoms, 12 k-points, spin-polarised): 11 to 27 s each on 4 vCPUs, summing to 2.0 min.", "PBEsol+U search for the lowest filling of the orbitals (36 atoms, 12 k-points, spin-polarised, light settings): 93 s on 4 vCPUs (AMD EPYC).", "HSE06 single point with band energies (36 atoms, 54 k-points, bands at 16 k-points, spin-polarised): 65 min on 32 vCPUs (Intel Xeon).", "Together these used 37 vCPU-hours."]}}